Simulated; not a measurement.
{"material": "Zn₀.₆₈₇₅Mg₀.₃₁₂₅Se/AlAs on GaAs(110)", "family": "junctions between semiconductors of different families", "design": {"substrate": "GaAs", "face": "110", "first": "Zn0.6875Mg0.3125Se", "second": "AlAs"}, "junction": "Zn₀.₆₈₇₅Mg₀.₃₁₂₅Se/AlAs on GaAs(110)", "substrate": "GaAs", "face": "110", "method": "VASP. Each layer is strained to the substrate's lattice and relaxed in r²SCAN+rVV10. Its band edges are HSE06's, plus the shift that spin–orbit coupling gives the valence edge in r²SCAN. A superlattice of the two, relaxed in r²SCAN, lines them up. An alloy's conduction edge is the centre of its lowest unfolded valley. Its valence edge comes from the centre of its cell's three top levels, split again by the standard three-band formula, with its parents' calculated splitting under this strain and the cell's own strength of spin–orbit coupling.", "check_against_measurements": {"summary": "Against 14 measured junctions between families, the barrier for holes missed by 0.38 eV on average and by up to 0.75. Ten have germanium or its tin alloy as one side, six of them from one laboratory, and all ten steps came out too large in size. Only two join a III–V to a II–VI, and both came out about 0.2 eV too small. The other two, with silicon and copper chloride, came out 0.6 eV too small, and silicon-rich layers were left out of these rules after that was seen. Ten were measured on (001), where the offset depends on the interface's make-up, and all were calculated on (110). Barriers for electrons missed by 0.34 on average, their changes were no better than predicting none, and the gaps weren't scored.", "properties": {"barrier for holes": {"bar": "missed, with values 0.38 eV off on average against a bar of 0.34, though its error in a change is 0.17 where predicting no change has 0.49", "least_change_taken_as_resolved": "0.65 eV"}}, "failed": {"barrier for electrons": "an error in a change of 0.34 eV, against a bar of 0.17 and 0.33 for predicting no change"}}, "limits": "The atoms are at rest and the interfaces abrupt. Each layer is taken as coherent and uniform, whether or not it could be grown so. This method's gaps are mostly too small, by up to about 0.3 eV in cubic III–V compounds, 0.5 in cubic II–VI ones and 0.9 in ZnO, so it can close a narrow gap that is really open. Real interfaces between families mix and dope each other, which is left out. Against the centre of the top levels in cells of 256 atoms, in r²SCAN without spin–orbit coupling, an alloy's valence edge was mostly within 0.04 eV, but up to 0.12 too low in alloys of very unlike anions, whose highest, partly localised level lay up to 0.18 above it. The small cell also mixes the valleys, so the conduction edge can lie 0.3 eV above the cell's lowest level, and is then uncertain by about 0.1.", "definition": "A barrier is the step in energy that a carrier meets in passing from the first layer into the second, as the mean of the superlattice's two interfaces. For electrons it is the second layer's conduction edge less the first's, and for holes the first layer's valence edge less the second's.", "barriers_eV": {"HSE06": {"electrons": 0.127, "holes": -0.762}, "HSE06 with spin–orbit coupling": {"electrons": 0.127, "holes": -0.754}}, "alignment_as_calculated": "of type II, with electrons in the first layer and holes in the second, whose edges lie 1.84 eV apart, though its smaller barrier is near enough to zero for the method's error to change the type", "first_layer": {"material": "Zn0.6875Mg0.3125Se", "cell": "one special quasirandom structure of 32 atoms", "unstrained_a_by_Vegards_law_A": 5.737, "mean_strain_in_plane_percent": -1.5, "strain_along_growth_axis_percent": 1.29, "mean_tensile_stress_in_plane_GPa": -1.6, "mean_bond_lengths_A": {"Mg–Se": 2.529, "Zn–Se": 2.445}, "band_gap_eV": {"HSE06": 2.699, "HSE06 with spin–orbit coupling": 2.597}, "HSE06_valleys_above_conduction_edge_eV": {"Γ": [0.0], "X": [1.15, 1.15, 1.03], "L": [1.38, 1.38, 1.19, 1.18], "Δ": [1.29, 1.29, 1.18]}, "splitting_of_top_two_valence_bands_from_its_parents_under_this_strain_eV": 0.093, "small_cells_own_highest_level_above_the_valence_edge_eV": 0.001, "structure_before_relaxing": {"cell_A": [[7.992, 0.0, 0.0], [0.0, 11.302, 0.0], [0.0, 0.0, 8.187]], "symbols": ["Zn", "Se", "Zn", "Se", "Mg", "Se", "Zn", "Se", "Zn", "Se", "Zn", "Se", "Zn", "Se", "Mg", "Se", "Zn", "Se", "Zn", "Se", "Zn", "Se", "Zn", "Se", "Zn", "Se", "Mg", "Se", "Mg", "Se", "Mg", "Se"], "positions_A": [[0.0, 0.0, 1.023], [0.0, 1.413, 3.07], [1.998, 2.826, 3.07], [1.998, 4.238, 1.023], [0.0, 0.0, 5.117], [0.0, 1.413, 7.164], [1.998, 2.826, 7.164], [1.998, 4.238, 5.117], [0.0, 5.651, 1.023], [0.0, 7.064, 3.07], [1.998, 8.476, 3.07], [1.998, 9.889, 1.023], [0.0, 5.651, 5.117], [0.0, 7.064, 7.164], [1.998, 8.476, 7.164], [1.998, 9.889, 5.117], [3.996, 0.0, 1.023], [3.996, 1.413, 3.07], [5.994, 2.826, 3.07], [5.994, 4.238, 1.023], [3.996, 0.0, 5.117], [3.996, 1.413, 7.164], [5.994, 2.826, 7.164], [5.994, 4.238, 5.117], [3.996, 5.651, 1.023], [3.996, 7.064, 3.07], [5.994, 8.476, 3.07], [5.994, 9.889, 1.023], [3.996, 5.651, 5.117], [3.996, 7.064, 7.164], [5.994, 8.476, 7.164], [5.994, 9.889, 5.117]]}, "structure_after_relaxing": {"cell_A": [[7.992, 0.0, 0.0], [0.0, 11.302, 0.0], [0.0, 0.0, 8.218]], "symbols": ["Zn", "Se", "Zn", "Se", "Mg", "Se", "Zn", "Se", "Zn", "Se", "Zn", "Se", "Zn", "Se", "Mg", "Se", "Zn", "Se", "Zn", "Se", "Zn", "Se", "Zn", "Se", "Zn", "Se", "Mg", "Se", "Mg", "Se", "Mg", "Se"], "positions_A": [[0.02, 0.071, 1.051], [0.004, 1.476, 3.022], [2.008, 2.842, 3.06], [2.008, 4.203, 1.029], [0.001, 0.085, 5.135], [0.008, 1.455, 7.27], [2.009, 2.833, 7.218], [1.96, 4.131, 5.14], [0.015, 5.608, 1.033], [0.045, 6.981, 3.081], [1.983, 8.476, 3.052], [1.99, 9.939, 1.084], [0.021, 5.591, 5.124], [0.002, 6.939, 7.183], [1.997, 8.5, 7.193], [2.035, 9.882, 5.062], [3.978, 0.064, 1.048], [4.0, 1.438, 3.079], [5.995, 2.85, 3.059], [5.984, 4.223, 1.034], [3.97, 0.065, 5.115], [3.987, 1.406, 7.193], [5.985, 2.831, 7.222], [6.049, 4.145, 5.138], [3.981, 5.616, 1.049], [3.943, 7.033, 3.025], [5.996, 8.503, 3.051], [6.002, 10.002, 1.018], [3.995, 5.621, 5.135], [3.996, 6.984, 7.26], [5.996, 8.5, 7.195], [5.936, 9.938, 5.126]]}}, "second_layer": {"material": "AlAs", "cell": "four atoms", "unstrained_a_by_Vegards_law_A": 5.665, "mean_strain_in_plane_percent": -0.25, "strain_along_growth_axis_percent": 0.19, "mean_tensile_stress_in_plane_GPa": -0.4, "mean_bond_lengths_A": {"Al–As": 2.451}, "band_gap_eV": {"HSE06": 2.063, "HSE06 with spin–orbit coupling": 1.969}, "HSE06_valleys_above_conduction_edge_eV": {"X": [0.01, 0.01, -0.0], "Δ": [0.16, 0.16, 0.15], "L": [0.86, 0.86, 0.82, 0.82], "Γ": [0.85]}, "r2SCAN_splitting_of_top_two_valence_bands_eV": 0.02, "structure_before_relaxing": {"cell_A": [[3.996, 0.0, 0.0], [0.0, 5.651, 0.0], [0.0, 0.0, 4.012]], "symbols": ["Al", "As", "Al", "As"], "positions_A": [[0.0, 0.0, 1.003], [0.0, 1.413, 3.009], [1.998, 2.826, 3.009], [1.998, 4.238, 1.003]]}, "structure_after_relaxing": {"cell_A": [[3.996, 0.0, 0.0], [0.0, 5.651, 0.0], [0.0, 0.0, 4.013]], "symbols": ["Al", "As", "Al", "As"], "positions_A": [[-0.0, 0.001, 1.003], [0.0, 1.411, 3.01], [1.998, 2.827, 3.01], [1.998, 4.237, 1.003]]}}, "superlattice_before_relaxing": {"cell_A": [[7.992, 0.0, 0.0], [0.0, 11.302, 0.0], [0.0, 0.0, 32.489]], "symbols": ["Zn", "Se", "Zn", "Se", "Mg", "Se", "Zn", "Se", "Zn", "Se", "Zn", "Se", "Zn", "Se", "Mg", "Se", "Zn", "Se", "Zn", "Se", "Zn", "Se", "Zn", "Se", "Zn", "Se", "Mg", "Se", "Mg", "Se", "Mg", "Se", "Zn", "Se", "Zn", "Se", "Mg", "Se", "Zn", "Se", "Zn", "Se", "Zn", "Se", "Zn", "Se", "Mg", "Se", "Zn", "Se", "Zn", "Se", "Zn", "Se", "Zn", "Se", "Zn", "Se", "Mg", "Se", "Mg", "Se", "Mg", "Se", "Al", "As", "Al", "As", "Al", "As", "Al", "As", "Al", "As", "Al", "As", "Al", "As", "Al", "As", "Al", "As", "Al", "As", "Al", "As", "Al", "As", "Al", "As", "Al", "As", "Al", "As", "Al", "As", "Al", "As", "Al", "As", "Al", "As", "Al", "As", "Al", "As", "Al", "As", "Al", "As", "Al", "As", "Al", "As", "Al", "As", "Al", "As", "Al", "As", "Al", "As", "Al", "As", "Al", "As", "Al", "As"], "positions_A": [[0.02, 0.071, 1.051], [0.004, 1.476, 3.022], [2.008, 2.842, 3.06], [2.008, 4.203, 1.029], [0.001, 0.085, 5.135], [0.008, 1.455, 7.27], [2.009, 2.833, 7.218], [1.96, 4.131, 5.14], [0.015, 5.608, 1.033], [0.045, 6.981, 3.081], [1.983, 8.476, 3.052], [1.99, 9.939, 1.084], [0.021, 5.591, 5.124], [0.002, 6.939, 7.183], [1.997, 8.5, 7.193], [2.035, 9.882, 5.062], [3.978, 0.064, 1.048], [4.0, 1.438, 3.079], [5.995, 2.85, 3.059], [5.984, 4.223, 1.034], [3.97, 0.065, 5.115], [3.987, 1.406, 7.193], [5.985, 2.831, 7.222], [6.049, 4.145, 5.138], [3.981, 5.616, 1.049], [3.943, 7.033, 3.025], [5.996, 8.503, 3.051], [6.002, 10.002, 1.018], [3.995, 5.621, 5.135], [3.996, 6.984, 7.26], [5.996, 8.5, 7.195], [5.936, 9.938, 5.126], [0.02, 0.071, 9.269], [0.004, 1.476, 11.239], [2.008, 2.842, 11.278], [2.008, 4.203, 9.247], [0.001, 0.085, 13.353], [0.008, 1.455, 15.488], [2.009, 2.833, 15.435], [1.96, 4.131, 13.357], [0.015, 5.608, 9.25], [0.045, 6.981, 11.299], [1.983, 8.476, 11.27], [1.99, 9.939, 9.302], [0.021, 5.591, 13.342], [0.002, 6.939, 15.401], [1.997, 8.5, 15.411], [2.035, 9.882, 13.28], [3.978, 0.064, 9.265], [4.0, 1.438, 11.297], [5.995, 2.85, 11.277], [5.984, 4.223, 9.252], [3.97, 0.065, 13.333], [3.987, 1.406, 15.41], [5.985, 2.831, 15.439], [6.049, 4.145, 13.356], [3.981, 5.616, 9.266], [3.943, 7.033, 11.242], [5.996, 8.503, 11.268], [6.002, 10.002, 9.235], [3.995, 5.621, 13.353], [3.996, 6.984, 15.478], [5.996, 8.5, 15.413], [5.936, 9.938, 13.344], [0.0, 0.001, 17.439], [0.0, 1.411, 19.446], [1.998, 2.827, 19.446], [1.998, 4.237, 17.439], [0.0, 0.001, 21.452], [0.0, 1.411, 23.459], [1.998, 2.827, 23.459], [1.998, 4.237, 21.452], [0.0, 0.001, 25.466], [0.0, 1.411, 27.472], [1.998, 2.827, 27.472], [1.998, 4.237, 25.466], [0.0, 0.001, 29.479], [0.0, 1.411, 31.486], [1.998, 2.827, 31.486], [1.998, 4.237, 29.479], [0.0, 5.652, 17.439], [0.0, 7.062, 19.446], [1.998, 8.478, 19.446], [1.998, 9.888, 17.439], [0.0, 5.652, 21.452], [0.0, 7.062, 23.459], [1.998, 8.478, 23.459], [1.998, 9.888, 21.452], [0.0, 5.652, 25.466], [0.0, 7.062, 27.472], [1.998, 8.478, 27.472], [1.998, 9.888, 25.466], [0.0, 5.652, 29.479], [0.0, 7.062, 31.486], [1.998, 8.478, 31.486], [1.998, 9.888, 29.479], [3.996, 0.001, 17.439], [3.996, 1.411, 19.446], [5.994, 2.827, 19.446], [5.994, 4.237, 17.439], [3.996, 0.001, 21.452], [3.996, 1.411, 23.459], [5.994, 2.827, 23.459], [5.994, 4.237, 21.452], [3.996, 0.001, 25.466], [3.996, 1.411, 27.472], [5.994, 2.827, 27.472], [5.994, 4.237, 25.466], [3.996, 0.001, 29.479], [3.996, 1.411, 31.486], [5.994, 2.827, 31.486], [5.994, 4.237, 29.479], [3.996, 5.652, 17.439], [3.996, 7.062, 19.446], [5.994, 8.478, 19.446], [5.994, 9.888, 17.439], [3.996, 5.652, 21.452], [3.996, 7.062, 23.459], [5.994, 8.478, 23.459], [5.994, 9.888, 21.452], [3.996, 5.652, 25.466], [3.996, 7.062, 27.472], [5.994, 8.478, 27.472], [5.994, 9.888, 25.466], [3.996, 5.652, 29.479], [3.996, 7.062, 31.486], [5.994, 8.478, 31.486], [5.994, 9.888, 29.479]]}, "superlattice_after_relaxing": {"cell_A": [[7.992, 0.0, 0.0], [0.0, 11.302, 0.0], [0.0, 0.0, 32.489]], "symbols": ["Zn", "Se", "Zn", "Se", "Mg", "Se", "Zn", "Se", "Zn", "Se", "Zn", "Se", "Zn", "Se", "Mg", "Se", "Zn", "Se", "Zn", "Se", "Zn", "Se", "Zn", "Se", "Zn", "Se", "Mg", "Se", "Mg", "Se", "Mg", "Se", "Zn", "Se", "Zn", "Se", "Mg", "Se", "Zn", "Se", "Zn", "Se", "Zn", "Se", "Zn", "Se", "Mg", "Se", "Zn", "Se", "Zn", "Se", "Zn", "Se", "Zn", "Se", "Zn", "Se", "Mg", "Se", "Mg", "Se", "Mg", "Se", "Al", "As", "Al", "As", "Al", "As", "Al", "As", "Al", "As", "Al", "As", "Al", "As", "Al", "As", "Al", "As", "Al", "As", "Al", "As", "Al", "As", "Al", "As", "Al", "As", "Al", "As", "Al", "As", "Al", "As", "Al", "As", "Al", "As", "Al", "As", "Al", "As", "Al", "As", "Al", "As", "Al", "As", "Al", "As", "Al", "As", "Al", "As", "Al", "As", "Al", "As", "Al", "As", "Al", "As", "Al", "As"], "positions_A": [[0.018, 0.042, 0.881], [0.001, 1.357, 2.951], [2.001, 2.738, 3.015], [2.002, 4.189, 1.013], [0.01, 0.001, 5.089], [0.008, 1.357, 7.239], [2.006, 2.746, 7.192], [1.958, 4.03, 5.102], [0.014, 5.671, 0.955], [0.045, 6.902, 3.098], [1.99, 8.376, 3.025], [1.992, 9.844, 1.028], [0.019, 5.494, 5.119], [0.004, 6.846, 7.174], [1.998, 8.401, 7.168], [2.04, 9.795, 5.033], [3.976, 0.044, 0.94], [3.998, 1.332, 3.051], [5.997, 2.744, 3.02], [5.989, 4.208, 1.027], [3.977, -0.019, 5.101], [3.989, 1.319, 7.18], [5.989, 2.746, 7.195], [6.046, 4.048, 5.101], [3.981, 5.671, 0.898], [3.947, 6.937, 2.999], [5.995, 8.404, 3.015], [5.996, 9.9, 0.95], [3.991, 5.521, 5.1], [4.0, 6.888, 7.227], [6.001, 8.405, 7.172], [5.946, 9.847, 5.09], [0.016, -0.022, 9.248], [0.004, 1.37, 11.237], [2.007, 2.747, 11.266], [2.01, 4.111, 9.232], [0.01, -0.0, 13.368], [-0.0, 1.39, 15.516], [2.007, 2.836, 15.536], [1.958, 4.016, 13.359], [0.016, 5.52, 9.242], [0.048, 6.892, 11.296], [1.988, 8.391, 11.25], [1.992, 9.843, 9.273], [0.019, 5.468, 13.315], [0.001, 6.873, 15.365], [1.992, 8.464, 15.434], [2.035, 9.788, 13.266], [3.982, -0.026, 9.25], [4.0, 1.336, 11.297], [5.996, 2.751, 11.261], [5.987, 4.129, 9.235], [3.976, -0.039, 13.342], [3.989, 1.348, 15.411], [5.98, 2.838, 15.515], [6.042, 4.041, 13.343], [3.986, 5.532, 9.246], [3.948, 6.939, 11.24], [5.999, 8.412, 11.264], [6.001, 9.898, 9.22], [3.987, 5.505, 13.335], [3.997, 6.915, 15.462], [6.003, 8.463, 15.468], [5.949, 9.841, 13.349], [-0.0, 0.054, 17.557], [0.0, 1.516, 19.503], [1.998, 2.918, 19.493], [2.002, 4.272, 17.466], [-0.0, 0.08, 21.485], [-0.0, 1.502, 23.478], [1.998, 2.916, 23.483], [1.998, 4.336, 21.486], [0.0, 0.092, 25.478], [0.0, 1.503, 27.475], [1.998, 2.916, 27.494], [1.998, 4.324, 25.489], [-0.0, 0.095, 29.474], [0.002, 1.491, 31.467], [1.999, 2.866, 31.451], [1.999, 4.336, 29.498], [-0.002, 5.641, 17.483], [-0.002, 7.147, 19.427], [1.995, 8.578, 19.462], [1.992, 9.983, 17.477], [-0.001, 5.749, 21.456], [-0.001, 7.149, 23.472], [1.997, 8.565, 23.491], [1.996, 9.964, 21.485], [-0.0, 5.738, 25.477], [-0.001, 7.148, 27.484], [1.997, 8.565, 27.497], [1.997, 9.978, 25.494], [-0.002, 5.748, 29.498], [-0.002, 7.123, 31.518], [1.995, 8.51, 31.467], [1.996, 9.977, 29.507], [3.993, 0.046, 17.508], [3.994, 1.509, 19.468], [5.992, 2.916, 19.488], [5.987, 4.267, 17.457], [3.995, 0.079, 21.466], [3.995, 1.498, 23.469], [5.993, 2.916, 23.483], [5.992, 4.335, 21.484], [3.995, 0.092, 25.478], [3.995, 1.499, 27.485], [5.993, 2.915, 27.499], [5.993, 4.323, 25.492], [3.995, 0.093, 29.493], [3.991, 1.481, 31.501], [5.991, 2.865, 31.471], [5.992, 4.329, 29.508], [3.996, 5.649, 17.534], [3.995, 7.156, 19.46], [5.994, 8.579, 19.472], [5.997, 9.988, 17.497], [3.995, 5.75, 21.473], [3.996, 7.153, 23.48], [5.994, 8.565, 23.491], [5.994, 9.966, 21.49], [3.995, 5.738, 25.477], [3.996, 7.151, 27.474], [5.994, 8.565, 27.484], [5.994, 9.98, 25.487], [3.997, 5.75, 29.48], [3.997, 7.133, 31.484], [5.995, 8.516, 31.44], [5.995, 9.979, 29.485]]}, "run_times": ["r²SCAN+rVV10 relaxation of a strained layer in VASP, 2 runs (4 to 32 atoms): 49 to 2,744 s each on 16 vCPUs (AMD EPYC, Intel Xeon).", "r²SCAN and HSE06 levels of a strained layer in VASP, 2 runs (4 to 32 atoms): 58 to 1,960 s each on 16 vCPUs (AMD EPYC, Intel Xeon).", "r²SCAN levels of a strained layer, without and with spin–orbit coupling, in VASP, 2 runs (4 to 32 atoms): 23 to 655 s each on 16 vCPUs (AMD EPYC, Intel Xeon).", "r²SCAN relaxation of the superlattice in VASP (128 atoms): 1,952 s on 60 vCPUs (AMD EPYC)."]}